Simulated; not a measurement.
{"formula": "MgC2S2O6F6", "space_group": "R-3", "property": "large polarons", "method": {"name": "r²SCAN+rVV10, by Fröhlich's model and Feynman's solution of it, from the band masses, the Born charges and the vibrations at Γ, with the response to a field in r²SCAN", "program": "dft", "known_error": "In our tests on six simple semiconductors and halides, the electrons' coupling lay within 20% of the value that follows from measurements in five (listed by Devreese, arXiv:cond-mat/0004497) and was half of it in CuCl (whose measured phonon we took from memory), and holes, edges of d or f bands and compounds of Pb, Bi or Po weren't tested."}, "notes": ["Masses are in electron masses, at the polar phonons' energy from each band edge, and α is the Fröhlich coupling. The model leaves out short-range forces, which can trap a carrier whatever its α.", "Here k is in the reciprocal vectors of the cell that is given.", "The remaining notes are on the crystal's structure and ground state.", "The gap in r²SCAN+rVV10 is typically 20 to 30% too narrow, by our tests."], "caution": "Some of these results are doubtful; see the notes after them.", "values": {"electron_frohlich_coupling": 2.52, "electron_polaron_binding_meV": 189, "electron_polaron_mass_m_e": 1.8, "hole_frohlich_coupling": 10.2, "hole_polaron_binding_meV": null, "hole_polaron_mass_m_e": null, "mean_longitudinal_polar_phonon_meV": 72}, "structure": {"cell": {"a": 4.942, "c": 30.427}, "sites": [["Mg", "3a", 0, 0, 0], ["C", "6c", 0, 0, 0.2211], ["S", "6c", 0, 0, 0.2817], ["O", "18f", 0.0301, 0.4039, 0.3734], ["F", "18f", 0.0294, 0.2671, 0.2066]], "relaxed_in": "r²SCAN+rVV10", "starting_structure": "a calculated one from the Materials Cloud three-dimensional crystals database, as copied in the data set Massive Atomic Diversity"}, "ground_state": {"method": "r²SCAN+rVV10", "program": "dft", "energy_above_hull_meV_per_atom": 144, "magnetic_order": "none"}, "notes_on_the_results": {"notes": ["ε∞ is 2.11 and ε₀ is 3.27, and 1/ε∞ − 1/ε₀, as a mean over directions, is 0.168. The longitudinal polar modes that screen most lie between 28 and 164 meV. One mean stands for them only roughly.", "Electrons, at Γ: the conductivity mass is 0.99, and α uses ⟨√m⟩² = 1.1. Summed over the polar modes, α is 2.52, and with a mean phonon of 73 meV the length √(ħ/2mω) is 6.9 Å. The polaron is bound by 189 meV, and its mass is 1.8. With the band's anisotropy, the coupling is taken to add to the polaron's mass as α = 2.84 would in a round band. By direction and band, the masses run from about 0.76 to 3.2 or more, so one mass stands for them only roughly.", "Holes, at the zone-boundary point k = (0, 0.5, 1): the conductivity mass is 11, and α uses ⟨√m⟩² = 18. Summed over the polar modes, α is 10.20, and with a mean phonon of 72 meV the length √(ħ/2mω) is 1.7 Å. The polaron is bound by 1010 meV, and its mass is 14000. With the band's anisotropy, the coupling is taken to add to the polaron's mass as α = 16.56 would in a round band. By direction and band, the masses run from about 3.6 to 63 or more, so one mass stands for them only roughly. The polaron's binding and mass count as no value, since so strongly coupled a carrier may well trap itself and hop, which a large polaron's model doesn't describe."]}, "run_times": {"this_property": ["r²SCAN+rVV10 finite-difference Γ-point phonons with their ground state (17 atoms, 49 k-points): 70 s on 16 vCPUs (AMD EPYC).", "r²SCAN DFPT permittivity and Born charges with their ground state (17 atoms, 49 k-points, further k-points of its own for the field's response): 9 s on 16 vCPUs (AMD EPYC).", "r²SCAN+rVV10 single point with band energies, 2 runs (17 atoms, 49 k-points): 8 s (bands at 77 k-points) and 11 s (bands at 189 k-points) on 16 vCPUs (AMD EPYC).", "r²SCAN+rVV10 single point with band energies, 3 runs (17 atoms, 49 k-points): from 7 s (bands at 1 k-point) to 12 s (bands at 15 k-points) on 4 vCPUs (AMD EPYC), summing to 29 s.", "Together these used 28 vCPU-minutes."]}}